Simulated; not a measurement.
{"formula": "FeB2", "space_group": "P6_3/mmc", "property": "magnetic ordering temperature, exchange couplings and magnons", "method": {"name": "r²SCAN linear response, with a classical Monte Carlo", "program": "The DFT code and UppASD 6.0.2"}, "notes": ["The spins are turned slightly, with all the electrons free to relax, and the energy is mapped on E = −Σ J e·e over pairs of unit vectors, so a positive J favours parallel spins.", "The model leaves out anisotropy, which can hold a collinear order against a small gain.", "The Curie–Weiss temperature is much rougher than an ordering temperature, and can have the wrong sign where couplings compete.", "A coupling's neighbours are the number of such pairs that an atom of its first site has, on average.", "The remaining notes are on the crystal's structure and ground state.", "r²SCAN puts the magnetic metals Cr, Fe and Co too low in energy beside many of their compounds, so one that has been made can seem unstable, most of all where that element is among its competing phases.", "r²SCAN can give a metal moments that are too large, or that the real one lacks, and can choose the wrong order."], "caution": "Some of these results are doubtful; see the notes after them.", "structure": {"cell": {"a": 2.8, "c": 6.704}, "sites": [["Fe", "2c", "1/3", "2/3", 0.25], ["B", "4f", "1/3", "2/3", 0.5559]], "relaxed_in": "r²SCAN", "starting_structure": "a calculated one from the Alexandria database"}, "values": {"neel_temperature_K": null, "mean_field_temperature_K": null, "curie_weiss_temperature_K": 194, "model_keeps_the_order": false, "magnon_bandwidth_meV": null, "mean_spins_with_what_they_induce_μB": {"Fe": 0.79}, "chief_couplings": [{"pair": "Fe–Fe", "distance_Å": 2.8, "neighbours": 6, "spins": "parallel", "J_meV": -2.19}, {"pair": "Fe–Fe", "distance_Å": 3.72, "neighbours": 6, "spins": "opposed", "J_meV": -3.12}, {"pair": "Fe–Fe", "distance_Å": 4.66, "neighbours": 6, "spins": "opposed", "J_meV": -2.12}, {"pair": "Fe–Fe", "distance_Å": 4.85, "neighbours": 6, "spins": "parallel", "J_meV": 4.18}, {"pair": "Fe–Fe", "distance_Å": 5.6, "neighbours": 6, "spins": "parallel", "J_meV": 4.24}, {"pair": "Fe–Fe", "distance_Å": 7.27, "neighbours": 12, "spins": "parallel", "J_meV": 0.98}, {"pair": "Fe–Fe", "distance_Å": 8.4, "neighbours": 6, "spins": "parallel", "J_meV": 2.3}]}, "ground_state": {"method": "r²SCAN", "program": "dft", "energy_above_hull_meV_per_atom": 68, "magnetic_order": "antiferromagnetic"}, "notes_on_the_results": {"notes": ["With all its spins parallel, the crystal lies 24 meV per spin above this order in r²SCAN, which is far more than in the model. So its spins don't follow the model, and none of these values can be relied on.", "In this calculation it is a metal.", "All of one atom's couplings add up to: Fe +61.0 meV. In such a sum each counts as positive where it favours this order. The model fades them out between 12 and 24 Å, and each sum is of the faded ones, though the chief couplings are given whole. Couplings that aren't listed change these sums markedly. In the model, parallel spins lie 5.5 meV per spin above this order, with the structure held.", "Cooled in UppASD, the model ends in a spiral or canted state, 0.54 meV per spin below this order. That gain is 1.7% of the cooled state's energy. In that state the Fe–Fe pairs at 7.27 Å that are parallel in this order have a mean cosine of +0.62, and the Fe–Fe pairs at 11.96 Å that are opposed in this order have a mean cosine of −0.22.", "In a classical Monte Carlo (UppASD) the cooled state orders at 202 K, against 239 K in mean field. Since that state isn't the collinear order that was calculated, neither of its temperatures is given as a value. Moments this small change their size as they turn, which the model leaves out, so the temperatures may be wrong by a factor of two or more.", "The response is on a k-mesh of 2,592 points, with a smearing of 0.1 eV.", "A metal's distant couplings converge slowly. In our test on 142 metals of up to 16 atoms, by the force theorem, a k-mesh 1.5 times as fine, with the couplings faded out by 36 Å, changed the mean-field temperature by a median 1%. It changed those stiffnesses and magnon speeds that we would give as values by a median 3%, and one in ten by over 14%, and it reversed the order's stability against small turns in 9 of the metals.", "The remaining notes are on the crystal's structure and ground state.", "Another structure of this formula, one from the Materials Project in space group Pnma, lies 28 meV per atom below the crystal."]}, "run_times": {"this_property": ["r²SCAN single point (6 atoms, 400 k-points, spin-polarised, light settings): 6 s on 4 vCPUs (AMD EPYC).", "r²SCAN single point with exchange couplings (6 atoms, 2,592 k-points, spin-polarised): 20 min on 4 vCPUs (Intel Xeon).", "UppASD, classical Heisenberg Monte Carlo temperature scan with the model's ground state (2 spins and 2,586 couplings per cell, supercells of some thousands of spins): 13 min on 4 vCPUs (AMD EPYC).", "Together these used 2.2 vCPU-hours."]}}